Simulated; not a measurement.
{"formula": "ScHf5Fe4", "space_group": "P4/mmm", "property": "relaxed structure and formation energy", "method": {"name": "r²SCAN", "program": "our DFT code", "known_error": "On magnetic metals in our tests, it missed measured formation enthalpies by 0.08 eV per atom and volumes by 2% on average. Its competing phases and elements may have used any of our builds. Put on one zero, their energies agreed within 0.13 meV per atom in nine of ten, but about one magnetic run in fifty ended in another state."}, "notes": ["A learned potential took the relaxation's first steps, and DFT finished it. No distortion of lower symmetry was looked for, except any that an order of spins or orbitals brings, so the crystal may be unstable against one.", "The values with spin–orbit coupling rest on a further run, with no atom moved and the spins started along c. All the others leave it out. In our tests on six compounds, our DFT code and VASP differed by 0.01 eV per atom on average in the coupling's effect on the formation energy.", "The hull is built from a list of measured and predicted phases of these elements, in the same method. Most of those were relaxed by a learned potential and then loosely by DFT, which in a few left the potential's cell as it was.", "In our tests the cohesive energies of 22 transition metals missed by 0.4 eV per atom on average, and a compound carries its elements' errors in proportion.", "The states at the Fermi level are averaged over about 0.1 eV.", "A label such as Hf1 counts that element's sites, in the structure's order.", "The formation energy is relative to hcp Sc (ferromagnetic in r²SCAN, unlike the real metal; the moments lower that metal by about 40 meV per Sc atom), hcp Hf and ferromagnetic bcc Fe.", "Our list of phases has no other structure of this formula, so none was compared.", "r²SCAN puts the magnetic metals Cr, Fe and Co too low in energy beside many of their compounds, so one that has been made can seem unstable, most of all where that element is among its competing phases. In our tests, the formation energies of CoSb, Co₂P, Zr₂Co, HfCo₂, FeGe, FeSi and Cr₃Si lay about 0.1 to 0.2 eV per atom above measured ones, but those of Pt's alloys with Cr or Fe (CrPt₃, FePt, FePt₃ and Fe₃Pt) lay about as far below.", "r²SCAN can give a metal moments that are too large, or that the real one lacks, and can choose the wrong order."], "caution": "Some of these results are doubtful; see the notes after them.", "values": {"formation_energy_eV_per_atom": -0.066, "energy_above_hull_meV_per_atom": 90, "cohesive_energy_eV_per_atom": 5.52, "band_gap_eV": 0.0, "states_at_fermi_level_per_eV_per_atom": 0.36, "unenhanced_sommerfeld_coefficient_mJ_per_K2_per_mol_of_atoms": 0.86, "density_g_per_cm3": 11.27, "volume_Å3_per_atom": 17.1, "magnetic_order": "ferromagnetic", "kind_of_order_is_decided_in_this_method": false, "net_moment_μB_per_formula_unit": 3.29, "formation_energy_with_spin_orbit_eV_per_atom": -0.077, "band_gap_with_spin_orbit_eV": 0.0, "states_at_fermi_level_with_spin_orbit_per_eV_per_atom": 0.37, "dimensions_of_bonding": 3, "is_polar": false, "nearest_neighbours_Å": {"Hf–Fe": 2.69, "Sc–Sc": 3.14}, "neighbours": {"Sc": "4 Sc at 3.14 Å and 8 Hf at 3.29 Å [cuboctahedron]", "Hf1": "8 Fe at 2.71 Å and 6 Hf (2 at 3.13 and 4 at 3.14 Å)", "Hf2": "4 Fe at 2.69 Å, 5 Hf (1 at 3.11 and 4 at 3.14 Å) and 4 Sc at 3.29 Å", "Hf3": "8 Fe (4 at 2.72 and 4 at 2.73 Å) and 6 Hf (1 at 3.11, 1 at 3.13 and 4 at 3.14 Å)", "Fe1": "8 Hf (4 at 2.69 and 4 at 2.73 Å) and 5 Fe (4 at 3.14 and 1 at 3.17 Å)", "Fe2": "8 Hf (4 at 2.71 and 4 at 2.72 Å) and 6 Fe (1 at 3.11, 4 at 3.14 and 1 at 3.17 Å)"}, "shortest_distances_of_other_pairs_Å": {"Sc–Fe": 3.94}, "lowest_mixture_of_other_formulas": [{"formula": "HfFe2", "space_group": "Fd-3m", "share_of_atoms": 0.6, "formation_energy_eV_per_atom": -0.256, "structure_is_from": "the Materials Project"}, {"formula": "ScHf5", "space_group": "P-62m", "share_of_atoms": 0.36, "formation_energy_eV_per_atom": -0.006, "structure_is_from": "the Materials Project"}, {"formula": "Sc", "share_of_atoms": 0.04}], "energy_above_that_mixture_meV_per_atom": 90}, "structure": {"cell": {"a": 3.141, "c": 17.333}, "sites": [["Sc", "1a", 0, 0, 0], ["Hf", "1d", 0.5, 0.5, 0.5], ["Hf", "2h", 0.5, 0.5, 0.1399], ["Hf", "2h", 0.5, 0.5, 0.3192], ["Fe", "2g", 0, 0, 0.2273], ["Fe", "2g", 0, 0, 0.4103]], "relaxed_in": "r²SCAN", "before_relaxation": {"source": "a calculated one from the Alexandria database", "space_group": "P4/mmm", "cell": {"a": 3.141, "c": 17.267}, "sites": [["Sc", "1a", 0, 0, 0], ["Hf", "1d", 0.5, 0.5, 0.5], ["Hf", "2h", 0.5, 0.5, 0.1374], ["Hf", "2h", 0.5, 0.5, 0.3177], ["Fe", "2g", 0, 0, 0.2263], ["Fe", "2g", 0, 0, 0.4092]]}}, "notes_on_the_results": {"notes": ["The magnetic order is undecided, since the lowest states are too close to rank with confidence."]}, "run_times": {"relaxation_and_ground_state": ["The learned potential PET-OMat, first guess at the structure, which DFT may not use (10 atoms): 13 s on 4 vCPUs (AMD EPYC).", "Our DFT code, r²SCAN single point, 17 runs (10 atoms): from 23 s (324 k-points, light settings) to 4.4 min (484 k-points, spin-polarised) on 4 vCPUs (Intel Xeon), summing to 25 min.", "Our DFT code, r²SCAN single point, 19 runs (spin-polarised, light settings): from 19 s (20 atoms, 144 k-points) to 1.9 min (20 atoms, 200 k-points) on 16 vCPUs, summing to 17 min.", "Our DFT code, r²SCAN relaxation, 3 runs (10 atoms, spin-polarised): from 16 s to 2.3 min (both of those: 288 k-points, 5 steps) on 16 vCPUs, summing to 3.2 min.", "Our DFT code, r²SCAN single point, 3 runs (20 atoms, spin-polarised, light settings): from 47 s (200 k-points) to 4.7 min (196 k-points) on 16 vCPUs, summing to 6.3 min.", "Our DFT code, r²SCAN single point (10 atoms, 288 k-points, spin-polarised, light settings): 2.1 min on 4 vCPUs (Intel Xeon).", "Our DFT code, r²SCAN single point with band energies (10 atoms, 484 k-points, bands at 162 k-points, spin-polarised): 44 s on 16 vCPUs (Intel Xeon).", "Our DFT code, r²SCAN single point with density of states (10 atoms, 100 k-points, 800-point k-mesh for the density of states, spin-polarised): 31 s on 16 vCPUs (Intel Xeon).", "Our DFT code, r²SCAN+SOC single point with density of states (10 atoms, 100 k-points, 800-point k-mesh for the density of states): 37 s on 16 vCPUs (AMD EPYC).", "Together these used 9.5 vCPU-hours."]}}